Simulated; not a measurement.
{"formula": "PaPdCu4", "space_group": "F-43m", "property": "Bader charges", "method": {"name": "r²SCAN, with Bader's analysis of the density", "program": "our DFT code", "known_error": "In our tests on over 100 crystals, our DFT code's and VASP's mean charges of an element differed by 0.01 e in the median, and by about 0.3 e at most, in perchlorates, where our DFT code's match a calculation with all the electrons."}, "notes": ["A Bader charge is not an oxidation state: in a salt it's usually smaller, and in an alloy it also counts how the atoms share the space.", "Our own script averages the atoms' charges, and gives any maximum of the density on a bond between two like atoms of a non-metal or metalloid to those atoms.", "Electrons between the atoms, as in an electride, count as an atom's unless the density has a maximum there.", "The values leave out spin–orbit coupling.", "The remaining notes are on the crystal's structure and ground state.", "Few compounds of Pa have been made, so a missing competing phase is likelier than usual.", "DFT can miss strong correlation in the 5f bands of protactinium, so the real states at the Fermi level may be quite different."], "structure": {"cell": {"a": 7.02}, "sites": [["Pa", "4a", 0, 0, 0], ["Pd", "4c", 0.25, 0.25, 0.25], ["Cu", "16e", 0.6238, 0.6238, 0.6238]], "relaxed_in": "r²SCAN", "starting_structure": "a calculated one from the Open Quantum Materials Database"}, "values": {"mean_charges_e": {"Pa": 1.62, "Pd": -0.67, "Cu": -0.24}, "mean_basin_volumes_Å3": {"Pa": 19.0, "Pd": 18.1, "Cu": 12.4}}, "ground_state": {"method": "r²SCAN", "program": "our DFT code", "energy_above_hull_meV_per_atom": 0, "magnetic_order": "none"}, "run_times": {"this_property": ["Our DFT code, r²SCAN single point with Bader charges (6 atoms, 1,024 k-points): 28 s on 4 vCPUs (Intel Xeon)."]}}